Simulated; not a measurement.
{"property": "formation energy and charge levels of a defect in a 2D semiconductor or insulator", "host": "monolayer WS₂ (2H) under 4% biaxial tension", "formula": "WS2", "defect": "an adatom of H", "symbol": "H_ad", "series": ["Adatoms on monolayer WS₂ under 4% biaxial tension, with what is put in changing", "H_ad in monolayer WS₂, with the biaxial strain changing"], "method": "Plane-wave PAW DFT in our DFT code, on a free-standing monolayer that repeats only in its plane, with no symmetry and no vibrations. r²SCAN+rVV10 made 93 rough relaxations in a cell of 48 sites at one k-point, from different sites, remade bonds, random moves and net spins, and from the lowest neutral shapes among 120 relaxations in the learned potential PET-MAD and in another. r²SCAN+rVV10 relaxed the lowest few at each charge in the main cell of 108 sites at Γ, and HSE06, which has no dispersion here, relaxed the lowest few of those, and each charge's shape at the next. r²SCAN+rVV10 also tried HSE06's lowest. rev-vdW-DF2 relaxed only r²SCAN+rVV10's lowest, or failing that HSE06's. Each of these three functionals has its own lattice, which is strained and held. Forces were brought under 0.025 eV/Å. The charges from −2 to +2 were tried. The screened hybrid is a single point on HSE06's structure. It is r²SCAN with a share of exact exchange that follows the sheet's calculated screening, from 6% at short range to 100% at long range. Spin–orbit coupling is only in the values that name it, which are single points with any moment along the normal. Each listed charge's lowest state in the main cell was tested by our DFT code's search for lower electronic states. A charged cell is corrected to a lone defect by our own form of the dielectric-slab correction (after Komsa and others, Phys. Rev. X 4, 031044), with r²SCAN+rVV10's static polarisabilities and the far atoms' potentials.", "lab_check_and_known_error": "This kind missed its lab check for levels, sites and ionisation energies, and passed it for the type of doping. The levels were measured by tunnelling in Mo and W dichalcogenides on substrates, while these sheets are free, and are themselves uncertain by 0.1 to 0.35 eV. With spin–orbit shifts added, HSE06's one-electron levels missed 21 measured depths by 0.30 eV on average (14% of the gap, against a mark of 10%), mostly by being shallower, and ordered 87% of clearly different pairs rightly. Its charge transition levels missed 12 by 0.29 eV (15%), the screened hybrid's by 0.27 (14%), and both ordered only 55% rightly. HSE06 had the measured type of doping in 24 of 26 cases, and the site, shape or spin in 10 of 14, some of them measured on thicker crystals, and two hosts' ionisation energies missed by 3% on average. Before doubtful measurements were set aside those were 25 of 29, 10 of 15 and, for three hosts, 6%. No formation energy was checked against a measurement. In r²SCAN+rVV10, and mostly in Mo and W dichalcogenides, a cell about twice as large moved formation energies and levels by 0.02 eV on average (under 1% of the mean energy or gap), though a shallow carrier's can move by 0.2. In that functional VASP repeated 49 formation energies to 0.02 eV on average (0.7% of their mean size), and 99 levels to under 0.01 eV (0.3% of the gap). In 59 cases from across this kind, a search with three times the starts found an HSE06 state that was over 0.1 eV lower (4% of a typical gap) at 10 of 195 charges, by up to 0.85 eV, though at none in a Mo or W dichalcogenide.", "definitions": "A defect counts as named while its guests stay near their sites and no other atom leaves its own by most of a bond. Other defects of the same atoms, such as swaps, weren't searched in full. Charge transition levels are thermodynamic, between the lowest shapes and spins found at each charge, and include the weakly screened energy of charging a sheet in vacuum. Of the band gaps, only the screened hybrid's and G₀W₀'s have that energy too, so a level just beyond another method's edge (a negative depth) can be inside a free sheet's gap. The screened hybrid's depths can be a few tenths of an eV too large, as its gap is mostly wider than G₀W₀'s and lacks spin–orbit coupling. A substrate or a dielectric would narrow the gap, and make donors and acceptors shallower. A carrier spreads over the cell if its mean weight on the outer half of the atoms is over 60% of that on all. A charge that is only such a carrier isn't counted, and a method that doesn't hold a charge has no value for its levels. A defect that is positive at mid-gap acts as a donor, and one that is negative as an acceptor, while a neutral one may still be a deep trap. There two charges are given where a level lies within 0.1 eV, and a neutral defect's spread carrier counts as given up. The screening length is 2π times the in-plane polarisability. One-electron levels are Kohn–Sham eigenvalues above that method's valence band, aligned by the far atoms with no charge correction. They're among the ten bands on either side of the last filled one, less those that spread over the cell. Without spin or spin–orbit coupling each holds two electrons. HSE06's solid reservoirs have r²SCAN+rVV10's cells, which are scaled to its own minimum unless they hold layers, chains or molecules. In a limit that is rich in one of the host's elements, the monolayer sets the other's, and no further compound is considered. A method in which the monolayer is unstable against its elements has no such limits. Heights count from the bent sheet, and nearest atoms are in Å from the defect's middle, with z along the normal. Moments are Hirshfeld's. A small v is a vacancy.", "notes": ["In HSE06 and r²SCAN+rVV10 neutral H_ad is metastable, since the same atoms are lower as another defect, which is described at the end. No barrier between them was calculated, and no other neutral value is of that form.", "H_ad(-1) is counted, in r²SCAN+rVV10 and the runs that start from it, with another shape. There: One H lies 0.29 Å beyond the sheet's outer plane of atoms, in line with a site of W along the normal, with 1 W at 1.68 Å.", "At the charge +2, r²SCAN+rVV10 didn't hold a further hole at the defect.", "At the charge -2, r²SCAN+rVV10 didn't hold a further electron at the defect."], "host_values": {"lattice_constants_Å": {"HSE06": [3.285], "r²SCAN+rVV10": [3.297], "rev-vdW-DF2": [3.3]}, "bonds_in_HSE06_Å": {"W–S": [2.43]}, "band_gap_eV": {"HSE06": 1.38, "screened hybrid": 1.91, "r²SCAN+rVV10": 1.02, "rev-vdW-DF2": 1.01, "r²SCAN+rVV10 with spin–orbit coupling": 0.99}, "valence_band_from_the_vacuum_eV": {"HSE06": -5.89, "screened hybrid": -6.17, "r²SCAN+rVV10": -5.69, "rev-vdW-DF2": -5.74, "r²SCAN+rVV10 with spin–orbit coupling": -5.67}, "static_screening_length_in_r²SCAN+rVV10_Å": 41.2, "formation_energy_eV_per_formula_unit": {"HSE06": -2.58, "r²SCAN+rVV10": -2.39, "rev-vdW-DF2": -2.34}}, "formation_energy_when_neutral_eV": {"caution": "Some of these results are doubtful; see the notes after them.", "from H₂ gas": {"HSE06": 1.65, "r²SCAN+rVV10": 1.58, "rev-vdW-DF2": 1.63}, "notes_on_the_results": {"caution": ["A carrier spreads over the cell, so this value depends on the cell's size. In r²SCAN+rVV10 it moves by +0.31 eV from Γ to the zone's boundary. At the charge 0 the same atoms were 0.1 eV lower as another defect, in HSE06, which isn't counted."]}}, "energy_released_as_the_free_neutral_atom_joins_the_sheet_eV": {"HSE06": 0.62, "r²SCAN+rVV10": 0.76, "rev-vdW-DF2": 0.8}, "charge_with_the_Fermi_level_at_mid_gap": {"HSE06": "+1", "screened hybrid": "+1", "r²SCAN+rVV10": "+1", "rev-vdW-DF2": "+1"}, "charges_stable_within_the_gap": {"HSE06": [1, 0], "screened hybrid": [1, 0]}, "charge_transition_levels": [{"transition": "(+1/0)", "caution": "Some of these results are doubtful; see the notes after them.", "from_the_vacuum_eV": {"HSE06": -5.01, "screened hybrid": -5.03, "r²SCAN+rVV10": -5.11, "rev-vdW-DF2": -5.14, "r²SCAN+rVV10 with spin–orbit coupling": -5.12}, "above_the_valence_band_eV": {"HSE06": 0.88, "screened hybrid": 1.14, "r²SCAN+rVV10": 0.58, "rev-vdW-DF2": 0.6, "r²SCAN+rVV10 with spin–orbit coupling": 0.56}, "below_the_conduction_band_eV": {"HSE06": 0.5, "screened hybrid": 0.77, "r²SCAN+rVV10": 0.43, "rev-vdW-DF2": 0.41, "r²SCAN+rVV10 with spin–orbit coupling": 0.43}, "notes_on_the_results": {"caution": ["A carrier spreads over the cell, so this is a shallow, band-like level whose depth is mostly set by the cell's size, above all in the screened hybrid. In r²SCAN+rVV10 it moves by +0.31 eV from Γ to the zone's boundary. At the charge 0 the same atoms were 0.1 eV lower as another defect, in HSE06, which isn't counted."]}}, {"transition": "(0/-1)", "caution": "Some of these results are doubtful; see the notes after them.", "from_the_vacuum_eV": {"HSE06": -4.04, "screened hybrid": -4.1, "r²SCAN+rVV10": -4.15, "rev-vdW-DF2": -4.29, "r²SCAN+rVV10 with spin–orbit coupling": -4.16}, "above_the_valence_band_eV": {"HSE06": 1.84, "screened hybrid": 2.07, "r²SCAN+rVV10": 1.54, "rev-vdW-DF2": 1.45, "r²SCAN+rVV10 with spin–orbit coupling": 1.51}, "below_the_conduction_band_eV": {"HSE06": -0.46, "screened hybrid": -0.16, "r²SCAN+rVV10": -0.52, "rev-vdW-DF2": -0.44, "r²SCAN+rVV10 with spin–orbit coupling": -0.53}, "notes_on_the_results": {"caution": ["A carrier spreads over the cell at one of the two charges, so this value depends on the cell's size. In r²SCAN+rVV10 it moves by +0.15 eV from Γ to the zone's boundary. At the charge -1, r²SCAN+rVV10 has another shape or spin than HSE06, and rev-vdW-DF2 starts from that. At the charge -1 the carrier is lower when spread over the cell in HSE06 and r²SCAN+rVV10, where a higher state that holds it is counted. At the charge 0 the same atoms were 0.1 eV lower as another defect, in HSE06, which isn't counted."]}}], "agreement_of_the_methods": "HSE06, r²SCAN+rVV10 and rev-vdW-DF2 agree on the sign of the formation energy from the elements, and span 0.07 eV, or 4% of the largest. HSE06, screened hybrid, r²SCAN+rVV10 and rev-vdW-DF2 agree on its charge at mid-gap. From the vacuum, the 4 functionals' (+1/0) levels span 0.13 eV, or 9% of HSE06's gap. From the vacuum, the 4 functionals' (0/-1) levels span 0.25 eV, or 18% of HSE06's gap.", "states": [{"charge": 1, "method": "HSE06", "net_spin_μB": 0, "structure": "One H lies 1.23 Å beyond the sheet's outer plane of atoms, in line with a site of S along the normal, with 1 S at 1.35 Å.", "Bader_charges_e": ["H +0.10"], "one_electron_levels_in_the_gap_eV": {"HSE06": [], "r²SCAN+rVV10 with spin–orbit coupling": []}, "charge_correction_eV": 0.77, "nearest_atoms": ["H 0.00 0.00 2.76", "S 0.00 0.00 1.40", "W -1.70 0.99 0.01", "W 0.00 -1.97 0.01", "W 1.71 0.99 0.02", "S -3.31 0.00 1.53", "S -1.65 -2.87 1.53", "S -1.65 2.88 1.53", "S 1.66 -2.87 1.53", "S 1.66 2.88 1.53", "S 3.32 0.00 1.53"]}, {"charge": 0, "method": "HSE06", "net_spin_μB": 1, "structure": "One H lies 1.21 Å beyond the sheet's outer plane of atoms, in line with a site of S along the normal, with 1 S at 1.35 Å.", "largest_moments_μB": ["W 0.13", "W 0.11", "W 0.07", "W 0.07", "W 0.06", "W 0.06", "W 0.06"], "Bader_charges_e": ["H +0.08"], "electrons_spread_over_the_cell": 1, "one_electron_levels_in_the_gap_eV": {"HSE06": [], "r²SCAN+rVV10 with spin–orbit coupling": []}, "nearest_atoms": ["H 0.00 0.00 2.73", "S 0.01 0.00 1.38", "W -1.71 0.99 0.01", "W 0.01 -1.98 0.01", "W 1.72 0.99 0.01", "S -3.31 0.00 1.53", "S -1.65 2.87 1.53", "S -1.65 -2.88 1.52", "S 1.67 2.87 1.52", "S 1.67 -2.88 1.52", "S 3.33 0.00 1.52"], "next_states_found": [{"higher_by_eV": {"HSE06": 0.1}, "net_spin_μB": 1, "structure": "One H lies 1.10 Å beyond the sheet's outer plane of atoms, leaning from its nearest atom, with 1 S at 1.38 Å."}]}, {"charge": -1, "method": "HSE06", "net_spin_μB": 0, "structure": "One H lies 1.09 Å beyond the sheet's outer plane of atoms, leaning from its nearest atom, with 1 S at 1.40 Å. Of the host's atoms, these have drawn apart: S–W from 2.43 to 2.99 Å.", "Bader_charges_e": ["H -0.05"], "one_electron_levels_in_the_gap_eV": {"HSE06": ["0.94: filled, 61% on W, 32% on S, 7% on H"], "r²SCAN+rVV10 with spin–orbit coupling": ["0.79 (×2): filled"]}, "charge_correction_eV": 0.71, "nearest_atoms": ["H 0.00 0.00 2.65", "S 0.97 0.56 1.82", "S -0.48 -2.19 1.55", "S -2.14 0.68 1.55", "W 1.17 -1.20 0.09", "W -0.46 1.62 0.09", "W -2.10 -1.21 0.03", "S 2.87 -2.14 1.55", "S -0.42 3.57 1.55"], "next_states_found": [{"higher_by_eV": {"HSE06": 0.01}, "net_spin_μB": 0, "structure": "One H lies 0.30 Å beyond the sheet's outer plane of atoms, in line with a site of W along the normal, with 1 W at 1.67 Å."}]}], "lowest_neutral_shapes_of_the_search": [{"method": "r²SCAN+rVV10, roughly, in the small cell", "above_the_lowest_eV": 0.0, "net_spin_μB": 1, "structure": "One H lies 1.21 Å beyond the sheet's outer plane of atoms, in line with a site of S along the normal, with 1 S at 1.36 Å."}, {"method": "r²SCAN+rVV10, roughly, in the small cell", "above_the_lowest_eV": 0.01, "net_spin_μB": 1, "structure": "One H lies 1.11 Å beyond the sheet's outer plane of atoms, leaning from its nearest atom, with 1 S at 1.39 Å."}, {"method": "r²SCAN+rVV10, roughly, in the small cell", "above_the_lowest_eV": 0.32, "net_spin_μB": 1, "structure": "One H lies 0.27 Å beyond the sheet's outer plane of atoms, in line with a site of W along the normal, with 1 W at 1.69 Å."}], "the_same_neutral_atoms_as_another_defect": {"lower_by_eV": {"HSE06": 0.07, "r²SCAN+rVV10": 0.16}, "method": "HSE06", "net_spin_μB": 1, "structure": "One H lies in the sheet's middle plane, in a hollow, with 3 W at 1.92 Å."}, "run_times": ["r²SCAN+rVV10 single point in our DFT code (48 atoms): 14 s on 4 vCPUs (AMD EPYC).", "r²SCAN+rVV10 rough relaxations of the search, up to eight in turn, in our DFT code, 16 runs (49 atoms): 70 to 3,117 s each on 4 vCPUs (AMD EPYC, Intel Xeon).", "relaxations with a learned potential, and not DFT (49 atoms): 3 s on one shared H100.", "relaxations with the learned potential PET-MAD, and not DFT (49 atoms): 108 s on 16 vCPUs (AMD EPYC).", "r²SCAN+rVV10 single point in our DFT code, 5 runs (108 to 109 atoms): 54 to 122 s each on 16 vCPUs (AMD EPYC, Intel Xeon, Intel Xeon 6975P-C).", "r²SCAN+rVV10 relaxation in our DFT code, 13 runs (109 atoms): 57 to 341 s each on 16 vCPUs (AMD EPYC, AMD EPYC 9755, Intel Xeon).", "HSE06 single point in our DFT code (108 atoms): 418 s on 16 vCPUs (AMD EPYC 9755).", "HSE06 relaxation in our DFT code, 8 runs (109 atoms): 12 to 26 s each on one H100.", "r²SCAN+rVV10 search for a lower electronic state in our DFT code, 5 runs (109 atoms): 726 to 1,730 s each on 16 vCPUs (AMD EPYC, Intel Xeon).", "HSE06 search for a lower electronic state in our DFT code, 5 runs (109 atoms): 55 to 99 s each on one H100.", "screened hybrid single point in our DFT code (108 atoms): 24 s on one H100.", "screened hybrid single point with a search for a lower electronic state in our DFT code, 3 runs (109 atoms): 38 to 174 s each on one H100.", "rev-vdW-DF2 single point in our DFT code (108 atoms): 26 s on 16 vCPUs (AMD EPYC).", "rev-vdW-DF2 relaxation with a search for a lower electronic state in our DFT code, 3 runs (109 atoms): 113 to 171 s each on 16 vCPUs (AMD EPYC, Intel Xeon).", "r²SCAN+rVV10 spin–orbit single point in our DFT code (108 atoms): 14 s on one H100.", "r²SCAN+rVV10 spin–orbit single point with a search for a lower electronic state in our DFT code, 3 runs (109 atoms): 18 to 84 s each on one H100."]}